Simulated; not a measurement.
{"formula": "SrAgAl3", "space_group": "Cmcm", "property": "orbital make-up of the electronic states", "method": {"name": "r²SCAN, with Löwdin's projections of the states", "program": "our DFT code", "known_error": "In our tests on 61 crystals, our DFT code and VASP agreed within 0.05 eV on a centre and 1 point on a share nine times in ten, but another choice of orbitals often changes a share by 10 to 60% of itself, and typically moves a centre by 0.1 eV, or by 0.3 for an early metal's d and 0.7 for a metal's p."}, "notes": ["Our DFT code projects the states on free atoms' orbitals, made orthogonal by Löwdin's method, and our own script averages over energy, so counts and shares are approximate.", "A shell's centre is the mean energy of the middle 80% of its filled states, over all its element's atoms, and its marks are the means around their 10% and 90% points. Its count includes its share of the bonds, so a formally empty shell has one too.", "Energies are from the Fermi level, and states are counted down to −12 eV, or −17 for Al 3p. A shell may have gaps between its marks, so its centre is a mean and needn't be a level. Weight in a distant band can pull a mark far out, and the centre too.", "Densities of states are of both spins, and are converged to about 5%, except beside narrow peaks and in dips. Those at the Fermi level are averaged over about 0.1 eV, so beside a steep edge they take in its tail.", "The rest of the states lies in shells that aren't named, such as most elements' outer s, or in no orbital, as between the atoms. Most metals' empty p shells aren't projected on, so their neighbours' counts and shares take in part of that weight.", "The empty d shell of Sr is projected on for the shares, and not for the counts.", "The d shell of Sr is wide enough to take in part of the neighbours' states, so its weight at the Fermi level can be too high."], "values": {"filled_shells": {"Ag 4d": {"electrons_per_atom": 9.8, "centre_eV": -5.61, "lower_mark_eV": -6.1, "upper_mark_eV": -4.8}, "Al 3p": {"electrons_per_atom": 2.5, "centre_eV": -2.79, "lower_mark_eV": -6.6, "upper_mark_eV": -0.6}}, "states_at_the_fermi_level_per_eV_per_atom": 0.34, "mean_states_per_eV_per_atom_in_ranges_from_the_fermi_level": {"−1.5 to 0 eV": 0.44, "−0.3 to 0 eV": 0.33, "0 to 0.3 eV": 0.32, "0 to 1.5 eV": 0.28}, "shares_at_the_fermi_level_percent": {"Al 3p": 58, "Sr 4d": 24, "Ag 4d": 3, "the rest": 15}, "states_at_the_fermi_level_per_eV_per_atom_of_its_element": {"Sr 4d": 0.4, "Ag 4d": 0.052, "Al 3p": 0.33}}, "structure": {"cell": {"a": 6.291, "b": 11.361, "c": 6.093}, "sites": [["Sr", "4c", 0, 0.2442, 0.25], ["Ag", "4c", 0, 0.8763, 0.25], ["Al", "4c", 0, 0.6451, 0.25], ["Al", "8e", 0.267, 0, 0]], "relaxed_in": "r²SCAN", "starting_structure": "a calculated one from the Open Quantum Materials Database"}, "ground_state": {"method": "r²SCAN", "program": "our DFT code", "energy_above_hull_meV_per_atom": 0, "magnetic_order": "none"}, "notes_on_the_results": {"notes": ["Within 1.5 eV of the Fermi level the density of states, per eV and atom and averaged over about 0.1 eV, is highest (0.55) at −0.90 eV. It stays above half of that from −2.78 to +0.72 eV, which reaches beyond those 1.5 eV. Within 1.5 eV of the Fermi level it is lowest (0.19) at +1.30 eV."]}, "run_times": {"this_property": ["Our DFT code, r²SCAN single point with density of states, 2 runs (10 atoms, 294 k-points, 1,584-point k-mesh for the density of states): 22 s each on 16 vCPUs (AMD EPYC).", "Of these, the runs added for the analysis of the shells (methods run: r²SCAN) used 5.9 vCPU-minutes.", "Of these, the runs added for the analysis of the Fermi level (methods run: r²SCAN) used 5.9 vCPU-minutes.", "A calculation may also rest on runs that weren't added for it."]}}